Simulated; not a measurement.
{"formula": "C18H12N4", "space_group": "P-1", "property": "effective masses", "method": {"name": "r²SCAN+rVV10 without spin–orbit coupling or phonons, as the bare bands' conductivity masses, averaged over each edge's carriers at 300 K", "program": "The DFT code and BoltzTraP2 26.3.1", "known_error": "We have no test on crystals of molecules, whose masses depend strongly on the functional, and whose real carriers often hop as small polarons."}, "notes": ["A carrier's mass is the harmonic mean over directions.", "The distance to the next band is the least at one k-point, among the states within 0.1 eV of the edge.", "Values are capped at 50 mₑ. A heavier mass is only rough, and the interpolation's noise can make it far too light.", "Coordinates of k are in the reciprocal axes of the conventional cell."], "caution": "The crystal's structure or ground state is in some doubt; see the notes after the results.", "values": {"electron_mass_mₑ": 2.1, "electron_masses_by_direction_mₑ": {"at 16° from [1−1−1]": 0.83, "at 7° from [110]": 6.4, "at 18° from [101]": 13}, "electron_density_of_states_mass_mₑ": 3.3, "effective_density_of_conduction_states_at_300_K_per_cm3": 1.5e+20, "conduction_bottom_at": "zone-boundary point k = (0, 0, 0.5)", "distance_to_the_next_conduction_band_eV": 1.02, "hole_mass_mₑ": 0.86, "hole_masses_by_direction_mₑ": {"at 19° from [1−1−1]": 0.32, "at 5° from [111]": 3.0, "at 9° from [01−1]": "over 50"}, "hole_density_of_states_mass_mₑ": 2.8, "effective_density_of_valence_states_at_300_K_per_cm3": 1.2e+20, "valence_top_at": "zone-boundary point k = (0, 0, 0.5)", "distance_to_the_next_valence_band_eV": 0.93}, "structure": {"cell": {"a": 6.332, "b": 7.511, "c": 8.005, "alpha": 104.23, "beta": 92.85, "gamma": 104.63}, "sites": [["C", "2i", 0.0171, 0.2025, 0.4027], ["C", "2i", 0.0511, 0.9285, 0.495], ["C", "2i", 0.1911, 0.311, 0.9309], ["C", "2i", 0.2711, 0.4343, 0.8304], ["C", "2i", 0.2769, 0.157, 0.9307], ["C", "2i", 0.3054, 0.776, 0.3809], ["C", "2i", 0.4377, 0.4045, 0.7304], ["C", "2i", 0.4419, 0.1255, 0.8298], ["C", "2i", 0.4755, 0.7502, 0.2717], ["H", "2i", 0.0627, 0.3342, 1.0112], ["H", "2i", 0.2034, 0.5528, 0.8291], ["H", "2i", 0.2125, 0.0618, 1.0097], ["H", "2i", 0.2563, 0.6706, 0.4549], ["H", "2i", 0.505, 0.502, 0.6542], ["H", "2i", 0.4925, 0.9954, 0.1743], ["N", "2i", 0.0567, 0.316, 0.3254], ["N", "2i", 0.2134, 0.913, 0.39]], "relaxed_in": "r²SCAN+rVV10", "starting_structure": "a measured one from the Crystallography Open Database"}, "ground_state": {"method": "r²SCAN+rVV10", "program": "dft", "energy_above_hull_meV_per_atom": 289, "magnetic_order": "none"}, "notes_on_the_results": {"notes": ["Holes, whose edge lies at the zone-boundary point k = (0, 0, 0.5): 0.32 mₑ at 19° from [1−1−1], 3.01 at 5° from [111] and 96 at 9° from [01−1], with a harmonic mean of 0.86. Their density-of-states mass, with all bands and valleys, is 2.84 mₑ. At the edge's own wavevector, the next band lies 1.14 eV lower. Among the states within 0.1 eV of the edge, that vertical distance falls to about 0.93 eV.", "The remaining notes are on the crystal's structure and ground state.", "Its volume ends 7% smaller than in the measured structure from which it began. The calculation leaves out thermal and zero-point expansion.", "In our tests on crystals of molecules, so narrow a gap in r²SCAN+rVV10 was typically 25 to 40% narrower than HSE06's, which may itself be too narrow."]}, "run_times": {"this_property": ["r²SCAN+rVV10 single point with band energies, 5 runs (34 atoms, 36 k-points): from 14 s (bands at 86 k-points) to 29 s (bands at 320 k-points) on 16 vCPUs (AMD EPYC), summing to 90 s.", "BoltzTraP2, band interpolation and Boltzmann transport (34 atoms, 2 bands, 616 irreducible k-points): 7 s on 4 vCPUs (AMD EPYC).", "Together these used 24 vCPU-minutes."]}}